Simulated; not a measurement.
{"formula": "CsB3O5", "space_group": "P2_12_12_1", "property": "electronic permittivity and Born charges", "method": {"name": "HSE06 perturbation theory, with the ions held, on the structure from r²SCAN", "program": "dft", "known_error": "In our tests of HSE06 on 19 crystals without moments, the electronic permittivity was typically 2% from the measured one, and at worst 35% too low."}, "notes": ["The indices and the reflectance, at normal incidence, hold well below the gap and above the vibrations, and the polarisability is by Clausius and Mossotti's relation. A single permittivity is a mean over directions, and the single index and the reflectance follow from the mean electronic permittivity. The principal indices are listed lowest first, and the birefringence is their spread.", "Tensors have x along a and y in the plane of a and b, and a Born tensor is that of the atom at its site's listed position, with a row for each direction of the field. An element's sites are numbered in the structure's order.", "The structure's stability wasn't tested in HSE06.", "The remaining notes are on the crystal's structure and ground state.", "The gap in r²SCAN is typically 20 to 30% too narrow, by our tests."], "structure": {"cell": {"a": 6.047, "b": 8.48, "c": 9.599}, "sites": [["Cs", "4a", 0.0072, 0.2359, 0.1326], ["B", "4a", 0.0306, 0.9255, 0.8038], ["B", "4a", 0.071, 0.1472, 0.6445], ["B", "4a", 0.2364, 0.6275, 0.033], ["O", "4a", 0.0447, 0.7697, 0.7745], ["O", "4a", 0.0891, 0.5619, 0.944], ["O", "4a", 0.1277, 0.4804, 0.6026], ["O", "4a", 0.1682, 0.03, 0.7387], ["O", "4a", 0.2502, 0.2159, 0.5608]], "relaxed_in": "r²SCAN", "starting_structure": "a measured one from the Crystallography Open Database"}, "values": {"electronic_permittivity": 2.39, "refractive_index": 1.55, "principal_refractive_indices": [1.527, 1.541, 1.571], "birefringence": 0.044, "reflectance_below_the_gap": 0.046, "electronic_polarisability_Å3_per_formula_unit": 9.31, "electronic_permittivity_tensor": [[2.37, 0, 0], [0, 2.47, 0], [0, 0, 2.33]], "born_charges_e": [{"site": "Cs", "mean": 1.34, "tensor": [[1.43, -0.06, 0.01], [-0.02, 1.35, 0.02], [0.05, 0.04, 1.25]]}, {"site": "B1", "mean": 2.12, "tensor": [[1.8, 0.04, -0.81], [0.37, 2.75, -0.26], [-0.95, -0.2, 1.8]]}, {"site": "B2", "mean": 2.48, "tensor": [[2.28, 0.34, 0.17], [-0.05, 2.78, -0.28], [0.27, -0.13, 2.38]]}, {"site": "B3", "mean": 1.98, "tensor": [[1.89, 0.15, 1.07], [-0.09, 2.31, 0.09], [1.11, 0.24, 1.75]]}, {"site": "O1", "mean": -1.59, "tensor": [[-1.22, -0.05, 0.25], [-0.28, -2.34, 0.13], [0.32, 0.2, -1.22]]}, {"site": "O2", "mean": -1.63, "tensor": [[-1.75, -0.01, -0.93], [0.04, -1.39, 0], [-0.93, -0.07, -1.75]]}, {"site": "O3", "mean": -1.5, "tensor": [[-1.6, 0.1, 0.81], [0.21, -1.42, -0.11], [0.89, -0.1, -1.49]]}, {"site": "O4", "mean": -1.68, "tensor": [[-1.4, -0.21, 0.09], [-0.22, -2.17, 0.75], [0.12, 0.69, -1.47]]}, {"site": "O5", "mean": -1.52, "tensor": [[-1.42, -0.45, 0.47], [-0.29, -1.86, 0.37], [0.38, 0.35, -1.27]]}]}, "measured": ["Measured: size of the birefringence 0.059 (single crystal, approximate).", "Measured: size of the birefringence 0.0608 (single crystal, at 532 nm).", "Measured: size of the birefringence 0.0587 (single crystal, at 1064 nm)."], "ground_state": {"method": "r²SCAN", "program": "dft", "energy_above_hull_meV_per_atom": 0, "magnetic_order": "none"}, "run_times": {"this_property": ["HSE06 single point (36 atoms, 8 k-points): 25 s on 16 vCPUs (AMD EPYC).", "HSE06 DFPT permittivity and Born charges with their ground state (36 atoms, 8 k-points, further k-points of its own for the field's response): 66 s on 16 vCPUs (AMD EPYC).", "Together these used 24 vCPU-minutes."]}}